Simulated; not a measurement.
{"formula": "BaRu3O9", "space_group": "P2_1/m", "property": "lattice thermal conductivity", "of": {"temperature_K": 300}, "method": {"name": "harmonic phonons by finite displacements in r²SCAN", "program": "Our DFT code for the forces and phonopy 4.13 for the interpolation, with our own scripts for the force constants and sums", "known_error": "In our tests of r²SCAN, 11 of 136 crystals with a measured structure had an imaginary mode, and in 7 crystals whose lowest mode was at 20i to 73i cm⁻¹, VASP's lay within 9 cm⁻¹ of it."}, "notes": ["The electrons are smeared by 0.15 eV, which weakens any anomaly that comes from the Fermi surface.", "The k-points can move a metal's low modes far: in our tests a denser mesh raised one by half in one metal, and made a large imaginary one real in another.", "The spectrum is that of this magnetic state, and weak moments that the real metal lacks could hide an instability.", "Wavevectors q are in the reciprocal axes of the conventional cell.", "The remaining notes are on the crystal's structure and ground state.", "Without a U, r²SCAN can turn an insulating oxide or halide with moments into a metal.", "r²SCAN can give a metal moments that are too large, or that the real one lacks, and can choose the wrong order."], "caution": "The crystal's structure or ground state is in some doubt; see the notes after the results.", "structure": {"cell": {"a": 5.674, "b": 7.535, "c": 7.824, "beta": 94.09}, "sites": [["Ba", "2e", 0.0312, 0.25, 0.4297], ["Ru", "2a", 0, 0, 0], ["Ru", "4f", 0.4718, 0.0033, 0.6971], ["O", "2e", 0.0393, 0.25, 1.0057], ["O", "2e", 0.4192, 0.25, 0.687], ["O", "2e", 0.4824, 0.25, 0.2967], ["O", "4f", 0.1736, 0.5195, 0.7931], ["O", "4f", 0.2901, 0.526, 0.1276], ["O", "4f", 0.2928, 0.5282, 0.4752]], "relaxed_in": "r²SCAN", "starting_structure": "a calculated one from the Alexandria database"}, "values": {"conductivity_W_per_m_K": null}, "ground_state": {"method": "r²SCAN", "program": "our DFT code", "energy_above_hull_meV_per_atom": 89, "magnetic_order": "antiferromagnetic"}, "notes_on_the_results": {"notes": ["No conductivity was calculated, since the Boltzmann equation needs every phonon to be real.", "There are imaginary modes at 2 of the 8 wavevectors that were calculated. The lowest calculated mode is 16i cm⁻¹ at q = (0, 0, 1/2). It has 99% of its kinetic energy on Ru, and moves the atoms mostly along b. Ru moves furthest. So in r²SCAN the crystal would distort at 0 K, but that functional can invent such a mode in a magnetic metal. In our test it gave a stable ferromagnet (hcp Co) a mode of about 250i cm⁻¹ in two codes, where PBEsol has a real one at 266 cm⁻¹.", "The remaining notes are on the crystal's structure and ground state.", "The ground state leaves out spin–orbit coupling, which is strong on Ru, and can change or remove the moments, and with them the order and any gap."]}, "run_times": {"this_property": ["Our DFT code, r²SCAN single point, 249 runs (spin-polarised): from 49 s (52 atoms, 64 k-points) to 8.8 min (52 atoms, 160 k-points) on 16 vCPUs, summing to 13 h.", "Our DFT code, r²SCAN single point, 17 runs (104 atoms, 80 k-points, spin-polarised): 3.3 to 5.4 min each on 32 vCPUs (AMD EPYC), summing to 67 min.", "phonopy, phonon spectrum and thermal properties from given force constants (26 atoms): 2 s on 4 vCPUs (Intel Xeon).", "phonopy, phonon density of states from given force constants (26 atoms): 2 s on 4 vCPUs (Intel Xeon).", "Together these used 246 vCPU-hours."]}}